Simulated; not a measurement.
{"formula": "AgPdSbTe3", "space_group": "Pnma", "property": "relaxed structure and formation energy", "method": {"name": "r²SCAN+rVV10", "program": "dft"}, "notes": ["The values with spin–orbit coupling rest on a further run, with no atom moved. All the others leave it out.", "The hull is built from a list of measured and predicted phases of these elements, in the same method. Most of those were relaxed by a learned potential and then loosely by DFT, which in a few left the potential's cell as it was.", "In our tests the cohesive energies of 22 transition metals missed by 0.4 eV per atom on average, and a compound carries its elements' errors in proportion.", "The states at the Fermi level are averaged over about 0.1 eV.", "A label such as Te1 counts that element's sites, in the structure's order.", "Our list of phases has no other structure of this formula, so none was compared.", "r²SCAN+rVV10 puts Cu's and Ag's filled d levels too high, so such a compound's gap is typically 0.6 to 1.1 eV too narrow, and can close."], "values": {"formation_energy_eV_per_atom": -0.17, "energy_above_hull_meV_per_atom": 64, "cohesive_energy_eV_per_atom": 3.16, "band_gap_eV": 0.0, "states_at_fermi_level_per_eV_per_atom": 0.15, "unenhanced_sommerfeld_coefficient_mJ_per_K2_per_mol_of_atoms": 0.36, "density_g_per_cm3": 7.48, "volume_Å3_per_atom": 26.58, "magnetic_order": "none", "formation_energy_with_spin_orbit_eV_per_atom": -0.163, "band_gap_with_spin_orbit_eV": 0.0, "states_at_fermi_level_with_spin_orbit_per_eV_per_atom": 0.17, "dimensions_of_bonding": 3, "is_polar": false, "nearest_neighbours_Å": {"Pd–Te": 2.64, "Ag–Te": 2.82, "Sb–Te": 2.94}, "neighbours": {"Ag": "5 Te (2 at 2.82, 2 at 2.87 and 1 at 2.92 Å) and 1 Sb at 3.14 Å", "Pd": "4 Te at 2.64 Å and 2 Sb at 2.99 Å", "Sb": "3 Te (1 at 2.94 and 2 at 3.04 Å), 2 Pd at 2.99 Å and 1 Ag at 3.14 Å", "Te1": "2 Pd at 2.64 Å (105° apart), 1 Ag at 2.92 Å and 1 Sb at 2.94 Å", "Te2": "1 Pd at 2.64 Å, 2 Ag at 2.82 and 2.87 Å and 1 Sb at 3.04 Å"}, "lowest_mixture_of_other_formulas": [{"formula": "PdTe2", "space_group": "P-3m1", "share_of_atoms": 0.29, "formation_energy_eV_per_atom": -0.349, "structure_is_from": "the Materials Project"}, {"formula": "AgSb6Te10", "space_group": "R-3m", "share_of_atoms": 0.274, "formation_energy_eV_per_atom": -0.124, "structure_is_by_analogy": true}, {"formula": "Ag2Te", "space_group": "P2_1/c", "share_of_atoms": 0.226, "formation_energy_eV_per_atom": -0.081, "structure_is_from": "the Materials Project"}, {"formula": "PdSbTe", "space_group": "P2_13", "share_of_atoms": 0.21, "formation_energy_eV_per_atom": -0.384, "structure_is_from": "the Materials Project"}], "energy_above_that_mixture_meV_per_atom": 64}, "structure": {"cell": {"a": 14.487, "b": 8.379, "c": 5.256}, "sites": [["Ag", "4c", 0.2379, 0.25, 0.4772], ["Pd", "4a", 0, 0, 0], ["Sb", "4c", 0.4212, 0.25, 0.1584], ["Te", "4c", 0.0616, 0.25, 0.7449], ["Te", "8d", 0.1553, 0.5225, 0.2589]], "relaxed_in": "r²SCAN+rVV10", "before_relaxation": {"source": "a calculated one from the Open Quantum Materials Database", "space_group": "P2_12_12_1", "cell": {"a": 5.479, "b": 8.842, "c": 14.512}, "sites": [["Ag", "4a", 0.0472, 0.0967, 0.455], ["Pd", "4a", 0.0499, 0.6595, 0.7393], ["Sb", "4a", 0.0812, 0.1426, 0.1519], ["Te", "4a", 0.2047, 0.1646, 0.9184], ["Te", "4a", 0.2216, 0.3901, 0.6988], ["Te", "4a", 0.23, 0.3757, 0.3986]]}}, "notes_on_the_results": {"notes": ["DFT reaches this structure both by itself and after a learned potential has taken the relaxation's first steps. No distortion of lower symmetry was looked for, except any that an order of spins or orbitals brings, so the crystal may be unstable against one.", "The crystal's relaxation began in space group P2_12_12_1 with 24 atoms in the primitive cell, and ended within 0.03 Å of the higher symmetry of space group Pnma.", "Through its 5 Te, Ag shares an edge with 1 Sb, and corners with 4 Ag (Ag–Te–Ag 121°), 6 Pd and 3 Sb. Through its 4 Te, Pd shares edges with 2 Sb, and corners with 6 Ag and 2 Pd (Pd–Te–Pd 105°). Through its 3 Te, Sb shares edges with 1 Ag and 2 Pd, and corners with 3 Ag.", "The formation energy is relative to fcc Ag, fcc Pd (ferromagnetic in r²SCAN+rVV10, unlike the real metal; the moments lower that metal by about 10 meV per Pd atom), rhombohedral Sb and trigonal Te.", "No lower state came from starting with parallel spins.", "It has no gap, as the valence and conduction bands overlap, by at least 0.27 eV.", "With spin–orbit coupling it has no gap, as the valence and conduction bands overlap by at least 0.16 eV. Without it there is none, as they overlap by at least 0.27 eV. The two overlaps come from different k-points, so a change in them needn't all be the coupling's."], "on_the_method": {"known_error": "On compounds with a large volume per atom in our tests, it missed measured formation enthalpies by 0.06 eV per atom and volumes by 1.7% on average. Its competing phases and elements may have used any of our builds. Put on one zero, their energies agreed within 0.13 meV per atom in nine of ten, but about one magnetic run in fifty ended in another state."}}, "run_times": {"relaxation_and_ground_state": ["The learned potential PET-MAD, first guess at the structure, which DFT may not use (24 atoms): 21 s on 4 vCPUs (AMD EPYC).", "r²SCAN+rVV10 single point, 6 runs (24 atoms): from 17 s (16 k-points, spin-polarised) to 66 s (60 k-points, spin-polarised, light settings) on 16 vCPUs, summing to 3.8 min.", "r²SCAN+rVV10 relaxation, 6 runs (24 atoms): from 23 s (32 k-points, 2 steps) to 2.1 min (144 k-points, 4 steps) on 16 vCPUs, summing to 7.5 min.", "r²SCAN+rVV10 single point with band energies, 3 runs (24 atoms, 72 k-points): from 43 s (bands at 41 k-points) to 62 s (bands at 27 k-points) on 16 vCPUs, summing to 2.6 min.", "r²SCAN+rVV10 single point with density of states (24 atoms, 30 k-points, 240-point k-mesh for the density of states): 2.7 min on 16 vCPUs (Intel Xeon).", "r²SCAN+rVV10+SOC single point with density of states (24 atoms, 30 k-points, 240-point k-mesh for the density of states): 33 min on 16 vCPUs (Intel Xeon).", "r²SCAN+rVV10+SOC single point with band energies (24 atoms, 30 k-points, bands at 16 k-points): 2.8 min on 16 vCPUs (Intel Xeon).", "Together these used 14 vCPU-hours."]}}